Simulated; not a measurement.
{"formula": "Fe4Ir2GaSi", "space_group": "P-4m2", "property": "electric field gradients and quadrupole couplings", "method": {"name": "r²SCAN", "program": "our DFT code", "known_error": "In our tests on 74 crystals, none a known magnet or with a U, 83 quadrupole couplings lay typically 10% from the measured ones, but small ones can be far off, and in four salts with nearly degenerate d orbitals Fe's Mössbauer splittings were mostly 1.6 to 3 times too large."}, "notes": ["The gradients are for atoms at rest. Vzz is the tensor's principal value of largest size. A coupling is the size of eQVzz/h, for the isotope's tabulated quadrupole moment Q (Stone, IAEA, INDC(NDS)-0833, 2021). A site's number counts its element's sites in the structure's order. The gradients are calculated with harder PAW data than usual, which can change the gradients at elements other than Ir by about a tenth.", "Spin–orbit coupling is left out, which can move the gradients at and beside Ir. In our tests it moved some heavy elements' by next to nothing, and Bi's in Bi₂Se₃ by over half.", "The gradient at Ir is less sure than the known error says. In our repeats of gradients over 0.3 × 10²¹ V/m² that passed our other checks, our DFT code's and VASP's sizes differed by over a quarter at 17 of 48 sites of Ni and 12 of 44 of Ir, against 4% of all others.", "The gradients are those of the magnetic state, whose order, uneven filling of the orbitals or slight distortion can give a site a gradient or an asymmetry that the structure's symmetry forbids. Where it makes a site's atoms differ, the largest is given. An NQR line leaves out the hyperfine field of that order, which would split it.", "The remaining notes are on the crystal's structure and ground state.", "r²SCAN puts the magnetic metals Cr, Fe and Co too low in energy beside many of their compounds, so one that has been made can seem unstable, most of all where that element is among its competing phases.", "r²SCAN can give a metal moments that are too large, or that the real one lacks, and can choose the wrong order."], "caution": "Some of these results are doubtful; see the notes after them.", "structure": {"cell": {"a": 4.14, "c": 5.868}, "sites": [["Fe", "1a", 0, 0, 0], ["Fe", "1c", 0.5, 0.5, 0.5], ["Fe", "2g", 0, 0.5, 0.2544], ["Ir", "2g", 0, 0.5, 0.7396], ["Ga", "1b", 0.5, 0.5, 0], ["Si", "1d", 0, 0, 0.5]], "relaxed_in": "r²SCAN", "starting_structure": "a calculated one from the Open Quantum Materials Database"}, "values": {"sites": {"Fe1": {"Vzz_1e21_V_per_m2": 0.83, "asymmetry": 0.0}, "Fe2": {"Vzz_1e21_V_per_m2": -0.66, "asymmetry": 0.0}, "Fe3": {"Vzz_1e21_V_per_m2": -0.7, "asymmetry": 0.39}, "Ga": {"Vzz_1e21_V_per_m2": -0.06, "asymmetry": 0.0, "isotope": "69Ga", "quadrupole_coupling_size_MHz": 0.252, "highest_NQR_line_MHz": 0.126}, "Si": {"Vzz_1e21_V_per_m2": 0.03}}}, "ground_state": {"method": "r²SCAN", "program": "our DFT code", "energy_above_hull_meV_per_atom": 22, "magnetic_order": "ferromagnetic"}, "notes_on_the_results": {"notes": ["At Ir, a coarser mesh of k-points changes the gradient by 18%.", "By Löwdin's projections, Ir's d orbitals hold 8.16 electrons, and dxy + dx²−y² − (dxz + dyz)/2 − dz² is +0.02, with z along the axis of Vzz. These counts move charge from anions to cations, so they compare only between sites with like neighbours, and to about 0.03 electron. A positive imbalance makes Vzz more positive, but uneven p orbitals, which aren't counted, often outweigh it.", "At Fe1, Fe2, Fe3, Ga and Si, a coarser mesh of k-points may change the gradient by up to a quarter, or by 0.04 × 10²¹ V/m² where it is small.", "At Si the asymmetry comes out as 0.00. Only Vzz is given as a value, and it shows only that the gradient is near zero, since in a metal so small a one may be mostly the k-mesh's noise."]}, "run_times": {"this_property": ["Our DFT code, r²SCAN single point with electric field gradients, 2 runs (8 atoms, spin-polarised, 800 eV cutoff): 2.0 min (1,792 k-points) and 4.0 min (3,920 k-points) on 16 vCPUs (AMD EPYC).", "Our DFT code, r²SCAN single point (8 atoms, 864 k-points, spin-polarised): 2.3 min on 4 vCPUs (AMD EPYC).", "Together these used 1.7 vCPU-hours."]}}